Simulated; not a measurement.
{"title": "the first reaction of H₂O₂ near the Si–O back bond of (*O)(*Si)(*SiH)SiH, on Si(100)-(2×1), with one H on each dimer atom", "sort": "an etchant's first reaction at a bond", "process": "chemical etching, by neutral molecules or atoms in a vacuum, with no ions, light or solvent", "equation": "the surface + H₂O₂(g) → H₂O (near the surface, with no covalent bond to it) + O (on the site's own Si49 and its neighbour Si52), with the surface's Si49–Si52 parted", "notation": "A star marks an atom that is bound to the rest of the solid, a dot a dangling bond, and (g) one molecule or atom in the gas.", "surface": "Si(100)-(2×1), with one H on each dimer atom. An O atom was put into one of the reacting atom's bonds to the solid.", "molecules": ["H₂O₂, hydrogen peroxide"], "method": {"slab": "The slab was cut from the bulk crystal, with 7 atomic layers and an H-capped back. The lowest 2 layers and their H are held. For this record DFT relaxed all but the 32 held atoms of the slab's 81 (Si₅₆H₂₄O), in a periodic cell of 10.87 by 10.87 Å at 90° (1.18 nm²) that is 25 Å high. The cell's sides and the held atoms' places were set beforehand, with our DFT code, another plane-wave PAW code.", "dft": "Plane-wave PAW DFT in VASP 6.6.1, with a cutoff of 500 eV, a 2×2 mesh of k-points shifted from Γ by 0.5 and 0.5 of a step, Gaussian smearing of 0.01 eV and a dipole correction. Each gas is one molecule in a box, at the same cutoff. The PAW datasets are VASP's H_GW, O_GW_new and Si, whose projectors are applied in real space on slabs. Structures were converged on r²SCAN+rVV10's own forces, to 0.03 eV/Å unless a doubt says otherwise, by our optimiser, in which a learned potential only chooses the next point. Each energy is then a single point from a fresh start, with its total moment held at a whole number. Where a closed shell on a slab had orbitals that polarise easily, or a narrow gap, a start with opposed moments was tried too, and a triplet if that won, if the gap was narrow or, in r²SCAN+rVV10, if one atom had filled and empty levels close together. A molecule with a small gap was tried at other total moments. Other methods began from r²SCAN+rVV10's moments, and on a slab kept an open shell's total. The lowest state is given, and that search can miss a lower one. The values in HSE06-D3(BJ), rev-vdW-DF2 and RPBE are such single points on r²SCAN+rVV10's structures, and not those methods' own minima or saddles. RPBE has no dispersion term, so can put a state that dispersion binds, as it does a large adsorbed molecule, far too high. Short launches in RPBE start each run, seed its spins, and print the charges of r²SCAN+rVV10's orbitals, which they then hold still. Their energies and forces, of which VASP can warn, aren't used. HSE06's exact exchange is on VASP's coarser grid (PRECFOCK = Fast), which by an estimate puts about 1% of such cases off by 0.02 to 0.05 eV, or over 10% of a small value.", "search": "Paths were searched with the potential PET-MAD (PET-MAD-S 1.6, learned from r²SCAN without spin), with D3(BJ) added. From 3 choices of reacting atoms it relaxed 106 poses with the bonds half made, tried to climb from 20 of them to saddles, and drove the bonds from 10 other starts, and found 23 paths, repeats included. The choices were of these sorts: end on; side on. 6 of the lowest paths were then tried in DFT. The record gives one that runs downhill from the gas if there is one, and otherwise the lowest, preferring those without side reactions. Each saddle has a negative curvature in DFT, and was followed down on both sides. A lower path, or another reaction altogether, may exist. Any barrier between the gas and the path's start wasn't searched for in DFT. Beside those counts, a second search from 40 new starts, with another learned potential, offered DFT no further path. Paths that begin after some other reaction were refused.", "clusters": "A value “on a cluster” is the slab's in HSE06-D3(BJ), plus the named method's less HSE06-D3(BJ)'s on H16O3Si9, which is cut from each structure around the reacting atoms, with H on its 12 cut bonds. A gas is its own cluster. Those runs are PySCF's, all-electron and scalar-relativistic (X2C), with density fitting and no counterpoise correction. The functionals are in x2c-TZVPPall with added diffuse functions, and the VV10 and rVV10 terms are evaluated on densities that were converged without them. Whatever the cluster leaves out, such as most of a molecule's binding by dispersion, stays the hybrid's. As a test of the cut, the change from r²SCAN+rVV10 to HSE06-D3(BJ) in the barrier differs by 0.00 eV between cluster and slab, or 1% of that value. In six steps of deposition, ωB97M-V's values on a cluster lay a mean 0.07 eV (6%) from its values on the whole slab in our DFT code, mostly binding more, and 0.19 eV (25%) for one adsorption.", "zero_point_terms": "They are harmonic, from the vibrations of 11 atoms at and around the reacting bonds, with all the others held. DFT's are from central differences of 0.03 Å, which soften the turning of an X–H, so that a free H₂'s or HF's reads up to about 200i cm⁻¹. "}, "known_errors": ["Where 17 saddles from the same search were set against experiments, mostly for small molecules on silicon and metals, r²SCAN+rVV10's energy from the gas was off by 0.38 eV on average (70% of their mean size), and too low in 16. Against seven measured activation energies of eliminations from silanes, halodisilanes and germanes in the gas, r²SCAN+rVV10 with zero-point terms was off by 0.18 eV on average (8%), and missed our mark on the changes between like reactions (0.28 eV off, or about 100% of their mean size). On those molecules ωB97M-V (7%) and CCSD(T) (5%) met our marks. The highest step of one atom's removal didn't predict the measured activation energies of eight whole etches of Si and SiO₂, and missed our mark. Three of those, all by halogens or their atoms, had a stage for which no path to a stable product was found, and the other five were off by 0.8 eV on average (about 80%). These checks, and any counts of repeated searches, are from calculations in our DFT code, another code. The quickest 26 of 28 steps that were searched afresh in both codes had the same sort of outcome, though in one a search found only a part of the path. Their r²SCAN+rVV10 barriers and other energies differed by a mean 0.018 eV (under 2%), and by at most 0.05 eV but for two reaction energies (0.13 and 0.28 eV), whose searches probably found different products. The other 2 weren't compared.", "In a random 44 steps with a whole barrier, a harder search from another seed moved that by a mean 0.04 eV (3%), and lowered no highest saddle by over 0.05 eV, but in two it found only a barrier 0.3 or 0.5 eV (5 or 48%) higher. Of eight with a partial or stray path, it lowered one by 1.05 eV (75% of those barriers' mean). Of 11 with no barrier, it gave a saddle in one. ", "Energies are electronic ones, extrapolated to no smearing, with no zero-point, thermal or entropy terms and no spin–orbit coupling. They hold for this slab and coverage, and the slab's size wasn't varied for this case.", "Only this bond was searched, so the etchant may react more easily at another. "], "doubts": ["This is the flat monohydride, whereas a wafer that was last cleaned in HF is rougher and richer in H.", "Some of these results are doubtful; see the notes after them."], "reacting_bonds": {"mechanism_searched": "A search for the cleavage of just this bond found no path from the whole etchant and surface. So this one asked only for one O–O bond's parting beside it, and the equation tells what followed.", "how_the_search_began": "side on", "bonds_to_break": ["O82–O83"], "pairs_that_the_search_drew_together": ["Si49–O82", "O81–O83"], "bonds_free_to_break_or_stay": ["Si49–O81"]}, "outcome": "One saddle was found on the path.", "values": [{"quantity": "barrier", "definition": "The energy of the saddle less that of the path's start.", "eV": {"r²SCAN+rVV10": 0.52, "HSE06-D3(BJ)": 0.9, "rev-vdW-DF2": 0.36, "RPBE": 0.47, "ωB97M-V on a cluster": 1.16}, "agreement": "The slab's 3 methods with dispersion span 0.54 eV, or 104% of r²SCAN+rVV10's value.", "zero_point_term_to_add_eV": {"r²SCAN+rVV10": -0.06}}, {"quantity": "saddle's energy from the gas", "definition": "The energy of the saddle less that of the reactants apart. It's negative where the saddle lies below the gas's level.", "eV": {"r²SCAN+rVV10": 0.14, "HSE06-D3(BJ)": 0.6, "rev-vdW-DF2": 0.04, "RPBE": 0.55, "ωB97M-V on a cluster": 0.82}, "agreement": "The slab's 3 methods with dispersion agree on the sign, and span 0.56 eV, or 400% of r²SCAN+rVV10's value. RPBE, without dispersion, has the same sign as r²SCAN+rVV10.", "zero_point_term_to_add_eV": {"r²SCAN+rVV10": -0.01}}, {"quantity": "reverse barrier", "definition": "The energy of the saddle less that of the path's end.", "eV": {"r²SCAN+rVV10": 5.96, "HSE06-D3(BJ)": 6.24, "rev-vdW-DF2": 5.5, "RPBE": 5.44, "ωB97M-V on a cluster": 6.74}, "agreement": "The slab's 3 methods with dispersion span 0.74 eV, or 12% of r²SCAN+rVV10's value.", "zero_point_term_to_add_eV": {"r²SCAN+rVV10": -0.05}}, {"quantity": "largest rise", "definition": "Each method's own largest rise from one state to a later one, between the reactants and the products, among the states that it calculated. In r²SCAN+rVV10 it's from the path's start to the saddle.", "eV": {"r²SCAN+rVV10": 0.52, "HSE06-D3(BJ)": 0.9, "rev-vdW-DF2": 0.36, "RPBE": 0.55, "ωB97M-V on a cluster": 1.16}, "agreement": "The slab's 3 methods with dispersion span 0.54 eV, or 104% of r²SCAN+rVV10's value.", "zero_point_term_to_add_eV": {"r²SCAN+rVV10": -0.06}}, {"quantity": "adsorption energy", "definition": "The energy of the path's start less that of the reactants apart. It's negative where the gas binds, before it reacts. Only places near the reacting sites were searched.", "eV": {"r²SCAN+rVV10": -0.38, "HSE06-D3(BJ)": -0.3, "rev-vdW-DF2": -0.33, "RPBE": 0.08, "ωB97M-V on a cluster": -0.34}, "agreement": "The slab's 3 methods with dispersion agree on the sign, and span 0.08 eV, or 21% of r²SCAN+rVV10's value. RPBE, without dispersion, has the opposite sign to r²SCAN+rVV10.", "zero_point_term_to_add_eV": {"r²SCAN+rVV10": 0.05}}, {"quantity": "reaction energy", "definition": "The energy of the path's end less that of the reactants apart. It's negative where the step releases energy. The product is the minimum in which this path ends, and may not be the lowest.", "eV": {"r²SCAN+rVV10": -5.82, "HSE06-D3(BJ)": -5.65, "rev-vdW-DF2": -5.46, "RPBE": -4.9, "ωB97M-V on a cluster": -5.92}, "agreement": "The slab's 3 methods with dispersion agree on the sign, and span 0.36 eV, or 6% of r²SCAN+rVV10's value. RPBE, without dispersion, has the same sign as r²SCAN+rVV10.", "zero_point_term_to_add_eV": {"r²SCAN+rVV10": 0.04}}], "rate_constants": {"about": "log₁₀ of rates in s⁻¹ over one saddle at one site, by harmonic transition-state theory. Each takes its method's energies, and r²SCAN+rVV10's quantum vibrations of the atoms that the zero-point terms cover, with those under 50 cm⁻¹ raised to that. The spread is that of the methods with dispersion. It isn't the whole error, since tunnelling, other paths, anharmonic motion and the other atoms' entropy are left out. None is given where a barrier is too low for the theory, or from a molecule that the method binds by under 3kT. They haven't been checked against measurements, and aren't rates of growth or etching.", "tables": [{"of": "From the gas over the saddle. It's for a free site and an ideal gas at 1 Torr, and holds while adsorbed molecules mostly desorb again. None is given where they would mostly fill the site.", "rates": [{"celsius": 25, "log10_per_second": {"r²SCAN+rVV10": -0.4, "HSE06-D3(BJ)": -8.1, "rev-vdW-DF2": 1.4, "RPBE": -7.2, "ωB97M-V on a cluster": -11.9}, "spread_in_decades": 13.3}, {"celsius": 250, "log10_per_second": {"r²SCAN+rVV10": 0.8, "HSE06-D3(BJ)": -3.6, "rev-vdW-DF2": 1.8, "RPBE": -3.1, "ωB97M-V on a cluster": -5.8}, "spread_in_decades": 7.6}, {"celsius": 600, "log10_per_second": {"r²SCAN+rVV10": 1.7, "HSE06-D3(BJ)": -1.0, "rev-vdW-DF2": 2.3, "RPBE": -0.7, "ωB97M-V on a cluster": -2.3}, "spread_in_decades": 4.6}]}, {"of": "From the path's start over the saddle. The molecule can desorb instead, so this doesn't rank gases by how readily they react.", "rates": [{"celsius": 25, "log10_per_second": {"r²SCAN+rVV10": 4.4, "HSE06-D3(BJ)": -2.1, "rev-vdW-DF2": 7.0, "RPBE": null, "ωB97M-V on a cluster": -6.5}, "spread_in_decades": 13.5}, {"celsius": 250, "log10_per_second": {"r²SCAN+rVV10": 7.9, "HSE06-D3(BJ)": 4.1, "rev-vdW-DF2": 9.3, "RPBE": null, "ωB97M-V on a cluster": 1.6}, "spread_in_decades": 7.7}, {"celsius": 600, "log10_per_second": {"r²SCAN+rVV10": 9.7, "HSE06-D3(BJ)": 7.5, "rev-vdW-DF2": 10.6, "RPBE": null, "ωB97M-V on a cluster": 6.0}, "spread_in_decades": 4.6}]}, {"of": "Backwards from the path's end over the saddle.", "rates": [{"celsius": 25, "log10_per_second": {"r²SCAN+rVV10": -87.9, "HSE06-D3(BJ)": -92.7, "rev-vdW-DF2": -80.1, "RPBE": -79.2, "ωB97M-V on a cluster": -101.1}, "spread_in_decades": 21.0}, {"celsius": 250, "log10_per_second": {"r²SCAN+rVV10": -45.0, "HSE06-D3(BJ)": -47.7, "rev-vdW-DF2": -40.5, "RPBE": -40.0, "ωB97M-V on a cluster": -52.5}, "spread_in_decades": 12.0}, {"celsius": 600, "log10_per_second": {"r²SCAN+rVV10": -22.1, "HSE06-D3(BJ)": -23.8, "rev-vdW-DF2": -19.4, "RPBE": -19.1, "ωB97M-V on a cluster": -26.6}, "spread_in_decades": 7.2}]}]}, "states": {"about": "All of these are r²SCAN+rVV10's, unless a key names another method. An atom's number is its place in the cell, and a bonded neighbour is any atom within about 1.3 times the sum of the covalent radii, which at a saddle can be a mere contact. Energies count from the surface before the step, with any arriving gas far away. An imaginary wavenumber is from DFT's curvature along a direction that the optimiser's model gave, so its size is roughly a lower limit. Stiff vibrations are the harmonic ones above 1300 cm⁻¹, of the atoms around the reacting bonds alone. A slab's gap and edges are those of the whole thin slab at its k-points, surface states and underside included, so they aren't the material's own. Those points omit Γ, so they can overstate even the slab's gap, and serve only to compare states. Where a molecule has no bound empty level, its LUMO is a state of its box. The dipole is the whole cell's, and is positive where its positive end is on top. Bader's charges are left out where their basins were doubtful, and on a slab with covalent bonds between like atoms, where their signs can mislead. Hirshfeld's are on another scale, and are usually several times smaller. ", "in_order": [{"state": "the surface before the step", "is": "a minimum", "lengths_Å": {"Si49–O81": 1.64}, "stiff_vibrations_per_cm": [2150, 2174], "bonded_neighbours_Å": {"Si49": "H73 1.49, O81 1.64, Si41 2.34, Si52 2.41", "O81": "Si49 1.64, Si48 1.66"}, "hirshfeld_charges_e": {"Si49": 0.24, "O81": -0.3}, "gap_eV": {"r²SCAN+rVV10": 1.86, "HSE06-D3(BJ)": 2.29}, "band_edges_from_the_vacuum_eV": {"r²SCAN+rVV10": {"highest_filled": -5.34, "lowest_empty": -3.49}, "HSE06-D3(BJ)": {"highest_filled": -5.59, "lowest_empty": -3.31}}, "dipole_e_Å": 0.01, "angles_deg": {"Si49–O81–Si48": 131}}, {"state": "the arriving gas", "is": "a molecule of H₂O₂", "lengths_Å": {"O82–O83": 1.45}, "stiff_vibrations_per_cm": [1326, 1430, 3721, 3733], "bonded_neighbours_Å": {"O82": "H84 0.97, O83 1.45", "O83": "H85 0.97, O82 1.45"}, "hirshfeld_charges_e": {"O82": -0.16, "O83": -0.16}, "homo_lumo_gap_eV": {"r²SCAN+rVV10": 5.91, "HSE06-D3(BJ)": 7.35}}, {"state": "the path's start", "is": "a minimum", "energy_eV": -0.38, "lengths_Å": {"O82–O83": 1.45, "Si49–O82": 3.39, "O81–O83": 3.03, "Si49–O81": 1.66}, "stiff_vibrations_per_cm": [1330, 1451, 2167, 2200, 3590, 3694], "bonded_neighbours_Å": {"Si49": "H73 1.48, O81 1.66, Si41 2.34, Si52 2.40", "O81": "Si49 1.66, Si48 1.67", "O82": "H84 0.97, O83 1.45", "O83": "H85 0.97, O82 1.45"}, "hirshfeld_charges_e": {"Si49": 0.23, "O81": -0.29, "O82": -0.15, "O83": -0.13}, "gap_eV": {"r²SCAN+rVV10": 1.85, "HSE06-D3(BJ)": 2.29}, "dipole_e_Å": -0.2}, {"state": "the saddle", "is": "a saddle", "energy_eV": 0.14, "lengths_Å": {"O82–O83": 1.71, "Si49–O82": 3.16, "O81–O83": 2.5, "Si49–O81": 1.65}, "imaginary_wavenumber_per_cm": 350, "stiff_vibrations_per_cm": [2116, 2160, 3665, 3714], "bonded_neighbours_Å": {"Si49": "H73 1.49, O81 1.65, O83 1.92, Si41 2.45, Si52 2.53", "O81": "Si49 1.65, Si48 1.65", "O82": "H84 0.97", "O83": "H85 0.97, Si49 1.92"}, "hirshfeld_charges_e": {"Si49": 0.26, "O81": -0.3, "O82": -0.2, "O83": -0.09}, "gap_eV": {"r²SCAN+rVV10": 1.17, "HSE06-D3(BJ)": 1.69}, "dipole_e_Å": -0.07}, {"state": "the path's end", "is": "a minimum", "energy_eV": -5.82, "lengths_Å": {"O82–O83": 2.88, "Si49–O82": 3.67, "O81–O83": 2.67, "Si49–O81": 1.62}, "stiff_vibrations_per_cm": [1626, 2171, 2211, 3683, 3843], "bonded_neighbours_Å": {"Si49": "H73 1.48, O81 1.62, O83 1.65, Si41 2.33", "O81": "Si49 1.62, Si48 1.66", "O82": "H84 0.96, H85 0.97", "O83": "Si49 1.65, Si52 1.67"}, "hirshfeld_charges_e": {"Si49": 0.36, "O81": -0.3, "O82": -0.28, "O83": -0.28}, "gap_eV": {"r²SCAN+rVV10": 1.86, "HSE06-D3(BJ)": 2.3}, "dipole_e_Å": 0.08, "other_bonds_since_the_reactants": "Si49–O83, Si52–O83 and O82–H85 formed, and Si49–Si52 and O83–H85 parted"}]}, "structures": {"about": "Positions in Å of the reacting groups and the atoms that hold them, with the vacuum along +z. The minima and saddles are r²SCAN+rVV10's. The slab is periodic in its plane, so two bonded atoms may be printed a cell apart.", "the path's start": "Si41 4.22 6.73 13.70; Si48 1.25 3.94 13.77; Si49 3.59 5.09 15.26; Si52 5.04 3.20 15.00; H73 3.72 5.62 16.64; O81 1.99 4.75 15.03; O82 1.64 4.03 17.82; O83 2.67 3.06 17.45; H84 1.43 4.38 16.94; H85 2.19 2.23 17.60", "the saddle": "Si41 4.21 6.65 13.75; Si48 1.26 3.99 13.76; Si49 3.51 5.05 15.47; Si52 5.11 3.16 14.97; H73 3.71 5.95 16.64; O81 1.95 4.89 14.96; O82 2.04 3.67 17.91; O83 3.21 3.58 16.67; H84 1.32 3.34 17.36; H85 3.93 3.49 17.32", "the path's end": "Si41 4.23 6.78 13.71; Si48 1.23 3.96 13.76; Si49 3.34 5.44 15.40; Si52 5.27 2.98 15.04; H73 3.19 6.16 16.68; O81 1.87 4.92 14.96; O82 2.75 2.54 17.57; O83 4.30 4.14 15.73; H84 2.30 2.95 18.31; H85 3.34 3.22 17.22"}, "notes_on_the_results": {"doubts": ["By the path's end, Si49–Si52 and O83–H85 parted too. The search didn't ask for that, and the energies include it."]}, "run_times": ["relaxations with the learned potential PET-MAD and D3(BJ) (81 atoms): 64 s on 8 vCPUs (AMD EPYC).", "search for the lowest product with the learned potential PET-MAD and D3(BJ), 2 runs (85 atoms): 346 to 463 s each on 16 vCPUs (AMD EPYC).", "search for the step's paths with the learned potential PET-MAD and D3(BJ), 2 runs (85 atoms): 1,363 to 4,561 s each on 16 vCPUs (AMD EPYC).", "starts for a second search with the learned potential PET-MAD and D3(BJ), 2 runs (85 atoms): 232 to 318 s each on 8 vCPUs (AMD EPYC).", "searches for saddles and their ends with a learned potential, and not DFT, 2 runs (85 atoms): 39 to 234 s each on one shared H100.", "single points of a molecule or a capped cluster in HSE06-D3(BJ), ωB97M-V, r²SCAN+rVV10, in a triple-zeta basis, in PySCF, 4 runs (24 to 28 atoms): 205 to 306 s each on 16 vCPUs (AMD EPYC, Intel Xeon).", "single points of a molecule or a capped cluster in HSE06-D3(BJ), ωB97M-V, r²SCAN+rVV10, in a triple-zeta basis, in PySCF (4 atoms): 19 s on 8 vCPUs (Intel Xeon).", "search for open lines to the bond with the learned potential PET-MAD and D3(BJ) (85 atoms): 735 s on 16 vCPUs (AMD EPYC).", "search for an intact product with the learned potential PET-MAD and D3(BJ) (85 atoms): 648 s on 16 vCPUs (AMD EPYC)."]}